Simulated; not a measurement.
{"material": "amorphous Si₀.₇Ba₀.₃O₁.₇ on GaN", "family": "amorphous insulators on GaN and silicon carbide", "design": {"channel": "GaN", "host": "Si", "guest": "Ba", "share": 0.3, "nitrogen": 0}, "what": "one periodic stack of amorphous Si₀.₇Ba₀.₃O₁.₇ and GaN(0001), with two interfaces", "formula": "Ba13Ga120H18N120O82Si30", "method": "Quenched from the melt with the learned potential PET-MAD, and partly relaxed in r²SCAN with the channel's inner planes held. The barriers use this stack's line-up, HSE06 edges for the channel, and dielectric-dependent PBE0 edges for the vibrating glass. The channel is two mirrored halves, whose backs are capped with hydrogen and face each other across a gap.", "check_against_measurements": {"summary": "Barriers for holes were compared with 18 photoemission values from three groups, mostly of simple oxides on GaN. A change of insulator within one group's values was 0.63 eV off, against 1.03 eV for predicting no change, but among the metal oxides alone it was hardly better than predicting no change. Barriers for electrons failed the same check (1.6 eV off, no better than no change), and oxynitrides, the interface's own dipole and the other properties are unchecked.", "properties": {"barrier for holes": {"bar": "missed, with an error in a change of 0.63 eV, where 0.5 was allowed and predicting no change gives 1.03", "least_change_taken_as_resolved": "0.65 eV"}}, "failed": {"barrier for electrons": "an error in a change of 1.63 eV, against a bar of 0.50 and 1.60 for predicting no change"}}, "known_limit": "Against 12 measured cases on GaN and SiC, ten of this method's conduction edges were within about 0.8 eV, as often high as low. MgO's was about 3 eV too low, and that of an oxide of Al and Ti 1.5 eV too high. So a change in the barrier for electrons between insulators was no better than predicting none.", "caveats": ["By our own rule, a cell is partly crystallised if its cations' strongest Bragg peak is over half a perfect crystal's. Glassy ones have 0.15 to 0.4 of it, and some lie between.", "The hybrid's gaps of these glasses can miss those of real films by about 2 eV either way. Silica's is 9.9 eV against a measured 8.9 (Afanas'ev and Stesmans, 2000), and MgO's barriers on GaN are 2.3 eV for holes and 0.1 for electrons, against a measured 1.2 and 2.8 (Supardan and colleagues, 2019)."], "against_photoemission": "This very pair wasn't compared. In the check's SiO₂ on GaN, the barrier for holes is within 0.1 eV of the median of 2 series of measurements (whose values span 1.2 eV). This design may miss by another amount.", "quench_ps": 13.8, "partly_crystallised": false, "strongest_bragg_peak_of_the_cations": 0.156, "barriers_ev": {"electrons": 3.41, "holes": 1.106}, "r2scan_gap_at_one_k_point_ev": 1.469, "largest_force_left_ev_angstrom": 0.083, "structure_from_learned_potential": {"lattice_angstrom": [[9.567, 5.524, 0.0], [-9.567, 5.524, 0.0], [0.0, 0.0, 50.918]], "sites_fractional": [["Ga", 0.0122, 0.5054, 0.5547], ["Ga", 0.169, 0.8347, 0.5496], ["Ga", 0.0066, 0.0014, 0.5493], ["Ga", 0.1684, 0.3338, 0.55], ["Ga", 0.3335, 0.67, 0.5492], ["Ga", 0.3425, 0.169, 0.5527], ["Ga", 0.4951, 0.5048, 0.5525], ["Ga", 0.6663, 0.8361, 0.5504], ["Ga", 0.5005, 0.9951, 0.5457], ["Ga", 0.6661, 0.3356, 0.5453], ["Ga", 0.8343, 0.6736, 0.5514], ["Ga", 0.8407, 0.1619, 0.5536], ["N", 0.1642, 0.6671, 0.5374], ["N", 0.339, 0.0043, 0.5375], ["N", 0.1763, 0.1686, 0.5386], ["N", 0.332, 0.5025, 0.5373], ["N", 0.5001, 0.8324, 0.5359], ["N", 0.5022, 0.3404, 0.5382], ["N", 0.6636, 0.6666, 0.539], ["N", 0.8375, 0.0002, 0.5377], ["N", 0.6704, 0.1671, 0.5403], ["N", 0.8385, 0.5027, 0.5413], ["N", 0.0016, 0.8321, 0.5371], ["N", 0.998, 0.3334, 0.5398], ["Ga", 0.1659, 0.6663, 0.4998], ["Ga", 0.3327, 0.0007, 0.4993], ["Ga", 0.1681, 0.1669, 0.5002], ["Ga", 0.3333, 0.5003, 0.4997], ["Ga", 0.4998, 0.8317, 0.4985], ["Ga", 0.4981, 0.3344, 0.4997], ["Ga", 0.6656, 0.6663, 0.5005], ["Ga", 0.8338, 0.0, 0.5], ["Ga", 0.6687, 0.1662, 0.4995], ["Ga", 0.8372, 0.5031, 0.5005], ["Ga", 0.0001, 0.8333, 0.4996], ["Ga", 0.9996, 0.3338, 0.501], ["N", 0.0, 0.5, 0.4875], ["N", 0.1667, 0.8333, 0.4875], ["N", 0.0, 0.0, 0.4875], ["N", 0.1667, 0.3333, 0.4875], ["N", 0.3333, 0.6667, 0.4875], ["N", 0.3333, 0.1667, 0.4875], ["N", 0.5, 0.5, 0.4875], ["N", 0.6667, 0.8333, 0.4875], ["N", 0.5, 0.0, 0.4875], ["N", 0.6667, 0.3333, 0.4875], ["N", 0.8333, 0.6667, 0.4875], ["N", 0.8333, 0.1667, 0.4875], ["Ga", 0.0, 0.5, 0.449], ["Ga", 0.1667, 0.8333, 0.449], ["Ga", 0.0, 0.0, 0.449], ["Ga", 0.1667, 0.3333, 0.449], ["Ga", 0.3333, 0.6667, 0.449], ["Ga", 0.3333, 0.1667, 0.449], ["Ga", 0.5, 0.5, 0.449], ["Ga", 0.6667, 0.8333, 0.449], ["Ga", 0.5, 0.0, 0.449], ["Ga", 0.6667, 0.3333, 0.449], ["Ga", 0.8333, 0.6667, 0.449], ["Ga", 0.8333, 0.1667, 0.449], ["N", 0.1667, 0.6667, 0.4364], ["N", 0.3333, 1.0, 0.4364], ["N", 0.1667, 0.1667, 0.4364], ["N", 0.3333, 0.5, 0.4364], ["N", 0.5, 0.8333, 0.4364], ["N", 0.5, 0.3333, 0.4364], ["N", 0.6667, 0.6667, 0.4364], ["N", 0.8333, 1.0, 0.4364], ["N", 0.6667, 0.1667, 0.4364], ["N", 0.8333, 0.5, 0.4364], ["N", 0.0, 0.8333, 0.4364], ["N", 1.0, 0.3333, 0.4364], ["Ga", 0.1667, 0.6667, 0.398], ["Ga", 0.3333, 1.0, 0.398], ["Ga", 0.1667, 0.1667, 0.398], ["Ga", 0.3333, 0.5, 0.398], ["Ga", 0.5, 0.8333, 0.398], ["Ga", 0.5, 0.3333, 0.398], ["Ga", 0.6667, 0.6667, 0.398], ["Ga", 0.8333, 1.0, 0.398], ["Ga", 0.6667, 0.1667, 0.398], ["Ga", 0.8333, 0.5, 0.398], ["Ga", 0.0, 0.8333, 0.398], ["Ga", 1.0, 0.3333, 0.398], ["N", 0.0, 0.5, 0.3854], ["N", 0.1667, 0.8333, 0.3854], ["N", 0.0, 0.0, 0.3854], ["N", 0.1667, 0.3333, 0.3854], ["N", 0.3333, 0.6667, 0.3854], ["N", 0.3333, 0.1667, 0.3854], ["N", 0.5, 0.5, 0.3854], ["N", 0.6667, 0.8333, 0.3854], ["N", 0.5, 0.0, 0.3854], ["N", 0.6667, 0.3333, 0.3854], ["N", 0.8333, 0.6667, 0.3854], ["N", 0.8333, 0.1667, 0.3854], ["Ga", 0.0, 0.5, 0.347], ["Ga", 0.1667, 0.8333, 0.347], ["Ga", 0.0, 0.0, 0.347], ["Ga", 0.1667, 0.3333, 0.347], ["Ga", 0.3333, 0.6667, 0.347], ["Ga", 0.3333, 0.1667, 0.347], ["Ga", 0.5, 0.5, 0.347], ["Ga", 0.6667, 0.8333, 0.347], ["Ga", 0.5, 0.0, 0.347], ["Ga", 0.6667, 0.3333, 0.347], ["Ga", 0.8333, 0.6667, 0.347], ["Ga", 0.8333, 0.1667, 0.347], ["N", 0.1667, 0.6667, 0.3344], ["N", 0.3333, 1.0, 0.3344], ["N", 0.1667, 0.1667, 0.3344], ["N", 0.3333, 0.5, 0.3344], ["N", 0.5, 0.8333, 0.3344], ["N", 0.5, 0.3333, 0.3344], ["N", 0.6667, 0.6667, 0.3344], ["N", 0.8333, 1.0, 0.3344], ["N", 0.6667, 0.1667, 0.3344], ["N", 0.8333, 0.5, 0.3344], ["N", 0.0, 0.8333, 0.3344], ["N", 1.0, 0.3333, 0.3344], ["H", 0.3333, 1.0, 0.3144], ["H", 0.1667, 0.1667, 0.3144], ["H", 0.3333, 0.5, 0.3144], ["H", 0.5, 0.8333, 0.3144], ["H", 0.6667, 0.6667, 0.3144], ["H", 0.6667, 0.1667, 0.3144], ["H", 0.8333, 0.5, 0.3144], ["H", 0.0, 0.8333, 0.3144], ["H", 1.0, 0.3333, 0.3144], ["Ga", 0.9963, 0.4984, 0.0018], ["Ga", 0.1674, 0.831, 0.9994], ["Ga", 0.9972, 0.9977, 0.0007], ["Ga", 0.1636, 0.3297, 0.9997], ["Ga", 0.3272, 0.6622, 0.0011], ["Ga", 0.3278, 0.1619, 0.9987], ["Ga", 0.4975, 0.4967, 0.9983], ["Ga", 0.6614, 0.8296, 0.0087], ["Ga", 0.5049, 0.9993, 0.9983], ["Ga", 0.6645, 0.3336, 0.9993], ["Ga", 0.8332, 0.6652, 0.0002], ["Ga", 0.8328, 0.1748, 0.9964], ["N", 0.1644, 0.6662, 0.0141], ["N", 0.3347, 0.9986, 0.0112], ["N", 0.1635, 0.1634, 0.0132], ["N", 0.3329, 0.4968, 0.0118], ["N", 0.4934, 0.8275, 0.0138], ["N", 0.4941, 0.3296, 0.0116], ["N", 0.6635, 0.6624, 0.0132], ["N", 0.8294, 0.0005, 0.0117], ["N", 0.6671, 0.1695, 0.0121], ["N", 0.8298, 0.499, 0.0134], ["N", 0.9997, 0.832, 0.0119], ["N", 0.9999, 0.3322, 0.0125], ["Ga", 0.1661, 0.6668, 0.0515], ["Ga", 0.3337, 0.0001, 0.05], ["Ga", 0.1674, 0.1669, 0.051], ["Ga", 0.3335, 0.4992, 0.0505], ["Ga", 0.4967, 0.833, 0.0521], ["Ga", 0.4991, 0.3322, 0.0502], ["Ga", 0.6661, 0.6634, 0.0519], ["Ga", 0.8355, 0.0034, 0.0513], ["Ga", 0.6673, 0.1675, 0.0501], ["Ga", 0.8327, 0.4992, 0.0512], ["Ga", 0.0006, 0.833, 0.0507], ["Ga", 0.0, 0.3328, 0.0506], ["N", 0.0, 0.5, 0.0636], ["N", 0.1667, 0.8333, 0.0636], ["N", 0.0, 0.0, 0.0636], ["N", 0.1667, 0.3333, 0.0636], ["N", 0.3333, 0.6667, 0.0636], ["N", 0.3333, 0.1667, 0.0636], ["N", 0.5, 0.5, 0.0636], ["N", 0.6667, 0.8333, 0.0636], ["N", 0.5, 0.0, 0.0636], ["N", 0.6667, 0.3333, 0.0636], ["N", 0.8333, 0.6667, 0.0636], ["N", 0.8333, 0.1667, 0.0636], ["Ga", 0.0, 0.5, 0.102], ["Ga", 0.1667, 0.8333, 0.102], ["Ga", 0.0, 0.0, 0.102], ["Ga", 0.1667, 0.3333, 0.102], ["Ga", 0.3333, 0.6667, 0.102], ["Ga", 0.3333, 0.1667, 0.102], ["Ga", 0.5, 0.5, 0.102], ["Ga", 0.6667, 0.8333, 0.102], ["Ga", 0.5, 0.0, 0.102], ["Ga", 0.6667, 0.3333, 0.102], ["Ga", 0.8333, 0.6667, 0.102], ["Ga", 0.8333, 0.1667, 0.102], ["N", 0.1667, 0.6667, 0.1146], ["N", 0.3333, 1.0, 0.1146], ["N", 0.1667, 0.1667, 0.1146], ["N", 0.3333, 0.5, 0.1146], ["N", 0.5, 0.8333, 0.1146], ["N", 0.5, 0.3333, 0.1146], ["N", 0.6667, 0.6667, 0.1146], ["N", 0.8333, 1.0, 0.1146], ["N", 0.6667, 0.1667, 0.1146], ["N", 0.8333, 0.5, 0.1146], ["N", 0.0, 0.8333, 0.1146], ["N", 1.0, 0.3333, 0.1146], ["Ga", 0.1667, 0.6667, 0.153], ["Ga", 0.3333, 1.0, 0.153], ["Ga", 0.1667, 0.1667, 0.153], ["Ga", 0.3333, 0.5, 0.153], ["Ga", 0.5, 0.8333, 0.153], ["Ga", 0.5, 0.3333, 0.153], ["Ga", 0.6667, 0.6667, 0.153], ["Ga", 0.8333, 1.0, 0.153], ["Ga", 0.6667, 0.1667, 0.153], ["Ga", 0.8333, 0.5, 0.153], ["Ga", 0.0, 0.8333, 0.153], ["Ga", 1.0, 0.3333, 0.153], ["N", 0.0, 0.5, 0.1656], ["N", 0.1667, 0.8333, 0.1656], ["N", 0.0, 0.0, 0.1656], ["N", 0.1667, 0.3333, 0.1656], ["N", 0.3333, 0.6667, 0.1656], ["N", 0.3333, 0.1667, 0.1656], ["N", 0.5, 0.5, 0.1656], ["N", 0.6667, 0.8333, 0.1656], ["N", 0.5, 0.0, 0.1656], ["N", 0.6667, 0.3333, 0.1656], ["N", 0.8333, 0.6667, 0.1656], ["N", 0.8333, 0.1667, 0.1656], ["Ga", 0.0, 0.5, 0.204], ["Ga", 0.1667, 0.8333, 0.204], ["Ga", 0.0, 0.0, 0.204], ["Ga", 0.1667, 0.3333, 0.204], ["Ga", 0.3333, 0.6667, 0.204], ["Ga", 0.3333, 0.1667, 0.204], ["Ga", 0.5, 0.5, 0.204], ["Ga", 0.6667, 0.8333, 0.204], ["Ga", 0.5, 0.0, 0.204], ["Ga", 0.6667, 0.3333, 0.204], ["Ga", 0.8333, 0.6667, 0.204], ["Ga", 0.8333, 0.1667, 0.204], ["N", 0.1667, 0.6667, 0.2166], ["N", 0.3333, 1.0, 0.2166], ["N", 0.1667, 0.1667, 0.2166], ["N", 0.3333, 0.5, 0.2166], ["N", 0.5, 0.8333, 0.2166], ["N", 0.5, 0.3333, 0.2166], ["N", 0.6667, 0.6667, 0.2166], ["N", 0.8333, 1.0, 0.2166], ["N", 0.6667, 0.1667, 0.2166], ["N", 0.8333, 0.5, 0.2166], ["N", 0.0, 0.8333, 0.2166], ["N", 1.0, 0.3333, 0.2166], ["H", 0.3333, 1.0, 0.2366], ["H", 0.1667, 0.1667, 0.2366], ["H", 0.3333, 0.5, 0.2366], ["H", 0.5, 0.8333, 0.2366], ["H", 0.6667, 0.6667, 0.2366], ["H", 0.6667, 0.1667, 0.2366], ["H", 0.8333, 0.5, 0.2366], ["H", 0.0, 0.8333, 0.2366], ["H", 1.0, 0.3333, 0.2366], ["O", 0.7503, 0.1648, 0.8486], ["Si", 0.125, 0.0659, 0.896], ["Si", 0.8038, 0.8292, 0.7149], ["O", 0.4988, 0.9065, 0.6866], ["Ba", 0.965, 0.7349, 0.9194], ["O", 0.8022, 0.0569, 0.8888], ["O", 0.9817, 0.5271, 0.7407], ["O", 0.7665, 0.1424, 0.684], ["O", 0.7427, 0.7624, 0.7423], ["O", 0.1979, 0.8826, 0.5834], ["O", 0.2055, 0.1801, 0.8244], ["O", 0.5399, 0.6362, 0.8348], ["O", 0.7088, 0.5222, 0.9215], ["Ba", 0.1437, 0.458, 0.7801], ["Ba", 0.8511, 0.3537, 0.9232], ["Si", 0.1998, 0.176, 0.7919], ["Si", 0.9168, 0.8528, 0.6018], ["O", 0.9753, 0.3703, 0.7041], ["Si", 0.039, 0.5355, 0.7099], ["Si", 0.6477, 0.0019, 0.6993], ["O", 0.9456, 0.3918, 0.8735], ["Si", 0.5281, 0.7895, 0.8893], ["O", 0.0051, 0.0141, 0.9643], ["O", 0.8448, 0.1871, 0.9614], ["O", 0.4872, 0.2141, 0.7283], ["O", 0.2658, 0.5265, 0.6199], ["O", 0.1666, 0.7987, 0.9632], ["Si", 0.6777, 0.0853, 0.8761], ["O", 0.7771, 0.898, 0.8447], ["O", 0.7347, 0.2984, 0.7533], ["Ba", 0.2667, 0.8948, 0.6995], ["Ba", 0.9652, 0.8327, 0.7718], ["Ba", 0.55, 0.5497, 0.7679], ["O", 0.9723, 0.944, 0.7195], ["O", 0.4404, 0.2723, 0.6822], ["O", 0.0063, 0.5213, 0.9661], ["O", 0.2849, 0.1386, 0.9624], ["O", 0.6808, 0.7905, 0.8899], ["O", 0.7213, 0.9041, 0.7024], ["Si", 0.66, 0.789, 0.8231], ["Si", 0.5855, 0.167, 0.7435], ["Ba", 0.7759, 0.2805, 0.6302], ["O", 0.6688, 0.3718, 0.964], ["O", 0.2869, 0.6373, 0.9656], ["O", 0.9603, 0.6002, 0.6913], ["Si", 0.4018, 0.2825, 0.7131], ["Si", 0.4026, 0.7727, 0.8028], ["Ba", 0.0567, 0.122, 0.6381], ["O", 0.1253, 0.155, 0.922], ["O", 0.2893, 0.0356, 0.6259], ["O", 0.5362, 0.9772, 0.965], ["O", 0.6252, 0.0647, 0.7273], ["O", 0.4957, 0.5035, 0.655], ["O", 0.2415, 0.89, 0.7503], ["O", 0.5274, 0.2868, 0.6345], ["O", 0.2019, 0.6277, 0.7062], ["Si", 0.9367, 0.2456, 0.6837], ["Si", 0.0904, 0.0713, 0.7011], ["O", 0.6316, 0.1524, 0.8985], ["O", 0.1739, 0.3331, 0.5852], ["Si", 0.3099, 0.4234, 0.6035], ["O", 0.4555, 0.4993, 0.5874], ["O", 0.2598, 0.0667, 0.786], ["O", 0.3179, 0.6621, 0.8278], ["O", 0.1845, 0.9674, 0.9032], ["Si", 0.3823, 0.5869, 0.8459], ["O", 0.8043, 0.6581, 0.9646], ["Si", 0.7981, 0.567, 0.6932], ["Si", 0.3878, 0.1991, 0.616], ["Si", 0.1482, 0.151, 0.9537], ["Ba", 0.4341, 0.6325, 0.6873], ["O", 0.7438, 0.7802, 0.7991], ["O", 0.2059, 0.7452, 0.6243], ["O", 0.4076, 0.642, 0.8763], ["O", 0.8006, 0.5545, 0.7712], ["O", 0.5678, 0.8641, 0.8133], ["O", 0.6685, 0.0265, 0.6283], ["Si", 0.9222, 0.3006, 0.8482], ["Si", 0.1825, 0.8748, 0.6144], ["O", 0.2066, 0.1895, 0.8748], ["Si", 0.1528, 0.648, 0.9544], ["O", 0.5007, 0.0818, 0.7696], ["O", 0.4269, 0.197, 0.5854], ["O", 0.438, 0.4357, 0.7207], ["O", 0.2349, 0.1639, 0.7175], ["Si", 0.8144, 0.4694, 0.7481], ["O", 0.8359, 0.135, 0.5892], ["O", 0.1747, 0.3033, 0.9638], ["O", 0.5276, 0.5115, 0.9617], ["O", 0.0363, 0.1054, 0.7835], ["O", 0.3865, 0.6743, 0.7787], ["O", 0.9476, 0.3458, 0.8174], ["O", 0.9795, 0.2956, 0.6542], ["O", 0.0195, 0.1651, 0.6927], ["Si", 0.7314, 0.9824, 0.605], ["O", 0.3298, 0.7087, 0.5832], ["O", 0.8306, 0.7084, 0.5861], ["O", 0.4848, 0.7937, 0.9186], ["O", 0.025, 0.8437, 0.6229], ["O", 0.0551, 0.5315, 0.5905], ["O", 0.0125, 0.2134, 0.8501], ["Ba", 0.3268, 0.5087, 0.9267], ["O", 0.1214, 0.0088, 0.6757], ["Si", 0.3307, 0.9763, 0.7749], ["Si", 0.5377, 0.39, 0.6604], ["Ba", 0.8061, 0.1, 0.7961], ["O", 0.9607, 0.9492, 0.8859], ["O", 0.7069, 0.4625, 0.669], ["Ba", 0.7309, 0.9518, 0.9438], ["Si", 0.6723, 0.5116, 0.9518], ["O", 0.8207, 0.9065, 0.617], ["O", 0.1393, 0.6302, 0.9233], ["O", 0.7896, 0.71, 0.6932], ["O", 0.2908, 0.3327, 0.781], ["O", 0.3077, 0.2907, 0.6203], ["O", 0.6306, 0.8759, 0.5828], ["Ba", 0.4006, 0.9932, 0.9274], ["Si", 0.2104, 0.6253, 0.6047], ["O", 0.2796, 0.4212, 0.8473], ["Si", 0.1734, 0.2512, 0.8485], ["Si", 0.8119, 0.927, 0.8758], ["O", 0.3362, 0.8739, 0.7985], ["O", 0.5509, 0.9208, 0.8707], ["O", 0.0158, 0.9916, 0.5845], ["O", 0.7422, 0.4836, 0.7208]]}, "structure_after_r2scan": {"lattice_angstrom": [[9.567, 5.524, 0.0], [-9.567, 5.524, 0.0], [0.0, 0.0, 50.918]], "sites_fractional": [["Ga", 0.012, 0.5047, 0.5545], ["Ga", 0.1681, 0.8342, 0.5497], ["Ga", 0.0064, 0.0011, 0.5497], ["Ga", 0.168, 0.3329, 0.55], ["Ga", 0.333, 0.6694, 0.5496], ["Ga", 0.3421, 0.1683, 0.5529], ["Ga", 0.4938, 0.5035, 0.553], ["Ga", 0.6659, 0.8368, 0.5507], ["Ga", 0.5006, 0.9945, 0.5469], ["Ga", 0.6659, 0.3349, 0.5462], ["Ga", 0.8336, 0.6736, 0.5516], ["Ga", 0.841, 0.1625, 0.5538], ["N", 0.1646, 0.6673, 0.5374], ["N", 0.339, 0.0036, 0.5379], ["N", 0.1759, 0.1677, 0.5386], ["N", 0.3319, 0.5023, 0.5375], ["N", 0.4994, 0.8319, 0.5361], ["N", 0.5021, 0.3398, 0.5385], ["N", 0.6626, 0.6664, 0.5393], ["N", 0.8376, 0.0005, 0.5379], ["N", 0.6703, 0.1667, 0.5403], ["N", 0.838, 0.5026, 0.5415], ["N", 0.0011, 0.8319, 0.5371], ["N", 0.998, 0.3332, 0.5395], ["Ga", 0.1661, 0.6664, 0.4999], ["Ga", 0.3331, 0.0007, 0.4997], ["Ga", 0.1682, 0.1668, 0.5003], ["Ga", 0.3333, 0.5004, 0.4999], ["Ga", 0.4996, 0.8319, 0.4988], ["Ga", 0.4981, 0.3345, 0.5], ["Ga", 0.6653, 0.6663, 0.5008], ["Ga", 0.834, 0.0001, 0.5002], ["Ga", 0.6684, 0.1659, 0.4998], ["Ga", 0.8369, 0.5029, 0.5007], ["Ga", 0.0001, 0.8333, 0.4997], ["Ga", 0.9996, 0.3337, 0.501], ["N", 0.0, 0.5, 0.4875], ["N", 0.1667, 0.8333, 0.4875], ["N", 0.0, 0.0, 0.4875], ["N", 0.1667, 0.3333, 0.4875], ["N", 0.3333, 0.6667, 0.4875], ["N", 0.3333, 0.1667, 0.4875], ["N", 0.5, 0.5, 0.4875], ["N", 0.6667, 0.8333, 0.4875], ["N", 0.5, 0.0, 0.4875], ["N", 0.6667, 0.3333, 0.4875], ["N", 0.8333, 0.6667, 0.4875], ["N", 0.8333, 0.1667, 0.4875], ["Ga", 0.0, 0.5, 0.449], ["Ga", 0.1667, 0.8333, 0.449], ["Ga", 0.0, 0.0, 0.449], ["Ga", 0.1667, 0.3333, 0.449], ["Ga", 0.3333, 0.6667, 0.449], ["Ga", 0.3333, 0.1667, 0.449], ["Ga", 0.5, 0.5, 0.449], ["Ga", 0.6667, 0.8333, 0.449], ["Ga", 0.5, 0.0, 0.449], ["Ga", 0.6667, 0.3333, 0.449], ["Ga", 0.8333, 0.6667, 0.449], ["Ga", 0.8333, 0.1667, 0.449], ["N", 0.1667, 0.6667, 0.4364], ["N", 0.3333, 1.0, 0.4364], ["N", 0.1667, 0.1667, 0.4364], ["N", 0.3333, 0.5, 0.4364], ["N", 0.5, 0.8333, 0.4364], ["N", 0.5, 0.3333, 0.4364], ["N", 0.6667, 0.6667, 0.4364], ["N", 0.8333, 1.0, 0.4364], ["N", 0.6667, 0.1667, 0.4364], ["N", 0.8333, 0.5, 0.4364], ["N", 0.0, 0.8333, 0.4364], ["N", 1.0, 0.3333, 0.4364], ["Ga", 0.1667, 0.6667, 0.398], ["Ga", 0.3333, 1.0, 0.398], ["Ga", 0.1667, 0.1667, 0.398], ["Ga", 0.3333, 0.5, 0.398], ["Ga", 0.5, 0.8333, 0.398], ["Ga", 0.5, 0.3333, 0.398], ["Ga", 0.6667, 0.6667, 0.398], ["Ga", 0.8333, 1.0, 0.398], ["Ga", 0.6667, 0.1667, 0.398], ["Ga", 0.8333, 0.5, 0.398], ["Ga", 0.0, 0.8333, 0.398], ["Ga", 1.0, 0.3333, 0.398], ["N", 0.0, 0.5, 0.3854], ["N", 0.1667, 0.8333, 0.3854], ["N", 0.0, 0.0, 0.3854], ["N", 0.1667, 0.3333, 0.3854], ["N", 0.3333, 0.6667, 0.3854], ["N", 0.3333, 0.1667, 0.3854], ["N", 0.5, 0.5, 0.3854], ["N", 0.6667, 0.8333, 0.3854], ["N", 0.5, 0.0, 0.3854], ["N", 0.6667, 0.3333, 0.3854], ["N", 0.8333, 0.6667, 0.3854], ["N", 0.8333, 0.1667, 0.3854], ["Ga", 0.0, 0.5, 0.347], ["Ga", 0.1667, 0.8333, 0.347], ["Ga", 0.0, 0.0, 0.347], ["Ga", 0.1667, 0.3333, 0.347], ["Ga", 0.3333, 0.6667, 0.347], ["Ga", 0.3333, 0.1667, 0.347], ["Ga", 0.5, 0.5, 0.347], ["Ga", 0.6667, 0.8333, 0.347], ["Ga", 0.5, 0.0, 0.347], ["Ga", 0.6667, 0.3333, 0.347], ["Ga", 0.8333, 0.6667, 0.347], ["Ga", 0.8333, 0.1667, 0.347], ["N", 0.1667, 0.6667, 0.3344], ["N", 0.3333, 1.0, 0.3344], ["N", 0.1667, 0.1667, 0.3344], ["N", 0.3333, 0.5, 0.3344], ["N", 0.5, 0.8333, 0.3344], ["N", 0.5, 0.3333, 0.3344], ["N", 0.6667, 0.6667, 0.3344], ["N", 0.8333, 1.0, 0.3344], ["N", 0.6667, 0.1667, 0.3344], ["N", 0.8333, 0.5, 0.3344], ["N", 0.0, 0.8333, 0.3344], ["N", 1.0, 0.3333, 0.3344], ["H", 0.3333, 1.0, 0.3144], ["H", 0.1667, 0.1667, 0.3144], ["H", 0.3333, 0.5, 0.3144], ["H", 0.5, 0.8333, 0.3144], ["H", 0.6667, 0.6667, 0.3144], ["H", 0.6667, 0.1667, 0.3144], ["H", 0.8333, 0.5, 0.3144], ["H", 0.0, 0.8333, 0.3144], ["H", 1.0, 0.3333, 0.3144], ["Ga", 0.9976, 0.5002, 0.0014], ["Ga", 0.1688, 0.8328, 0.9995], ["Ga", 0.9989, 0.9998, 0.0009], ["Ga", 0.1653, 0.3315, 0.0001], ["Ga", 0.3281, 0.6636, 0.0011], ["Ga", 0.3294, 0.1635, 0.999], ["Ga", 0.4994, 0.4984, 0.9983], ["Ga", 0.6622, 0.8308, 0.0084], ["Ga", 0.5066, 0.0009, 0.9982], ["Ga", 0.666, 0.3359, 0.9994], ["Ga", 0.8349, 0.6673, 0.0002], ["Ga", 0.8338, 0.177, 0.9966], ["N", 0.1654, 0.6675, 0.0141], ["N", 0.3363, 0.0001, 0.0113], ["N", 0.165, 0.1651, 0.0135], ["N", 0.3347, 0.4988, 0.0119], ["N", 0.4944, 0.8289, 0.0138], ["N", 0.4954, 0.3313, 0.0118], ["N", 0.6652, 0.6641, 0.0133], ["N", 0.8306, 0.002, 0.0118], ["N", 0.668, 0.1714, 0.0122], ["N", 0.8319, 0.5012, 0.0134], ["N", 0.0014, 0.8339, 0.0121], ["N", 0.0017, 0.3347, 0.0126], ["Ga", 0.1661, 0.6669, 0.0514], ["Ga", 0.334, 0.0003, 0.05], ["Ga", 0.1675, 0.1671, 0.0511], ["Ga", 0.3337, 0.4994, 0.0504], ["Ga", 0.4966, 0.8331, 0.052], ["Ga", 0.4991, 0.3325, 0.0502], ["Ga", 0.6663, 0.6636, 0.0517], ["Ga", 0.8355, 0.0036, 0.0512], ["Ga", 0.6672, 0.1678, 0.0501], ["Ga", 0.833, 0.4995, 0.0511], ["Ga", 0.0007, 0.8331, 0.0506], ["Ga", 0.0002, 0.3334, 0.0506], ["N", 0.0, 0.5, 0.0636], ["N", 0.1667, 0.8333, 0.0636], ["N", 0.0, 0.0, 0.0636], ["N", 0.1667, 0.3333, 0.0636], ["N", 0.3333, 0.6667, 0.0636], ["N", 0.3333, 0.1667, 0.0636], ["N", 0.5, 0.5, 0.0636], ["N", 0.6667, 0.8333, 0.0636], ["N", 0.5, 0.0, 0.0636], ["N", 0.6667, 0.3333, 0.0636], ["N", 0.8333, 0.6667, 0.0636], ["N", 0.8333, 0.1667, 0.0636], ["Ga", 0.0, 0.5, 0.102], ["Ga", 0.1667, 0.8333, 0.102], ["Ga", 0.0, 0.0, 0.102], ["Ga", 0.1667, 0.3333, 0.102], ["Ga", 0.3333, 0.6667, 0.102], ["Ga", 0.3333, 0.1667, 0.102], ["Ga", 0.5, 0.5, 0.102], ["Ga", 0.6667, 0.8333, 0.102], ["Ga", 0.5, 0.0, 0.102], ["Ga", 0.6667, 0.3333, 0.102], ["Ga", 0.8333, 0.6667, 0.102], ["Ga", 0.8333, 0.1667, 0.102], ["N", 0.1667, 0.6667, 0.1146], ["N", 0.3333, 1.0, 0.1146], ["N", 0.1667, 0.1667, 0.1146], ["N", 0.3333, 0.5, 0.1146], ["N", 0.5, 0.8333, 0.1146], ["N", 0.5, 0.3333, 0.1146], ["N", 0.6667, 0.6667, 0.1146], ["N", 0.8333, 1.0, 0.1146], ["N", 0.6667, 0.1667, 0.1146], ["N", 0.8333, 0.5, 0.1146], ["N", 0.0, 0.8333, 0.1146], ["N", 1.0, 0.3333, 0.1146], ["Ga", 0.1667, 0.6667, 0.153], ["Ga", 0.3333, 1.0, 0.153], ["Ga", 0.1667, 0.1667, 0.153], ["Ga", 0.3333, 0.5, 0.153], ["Ga", 0.5, 0.8333, 0.153], ["Ga", 0.5, 0.3333, 0.153], ["Ga", 0.6667, 0.6667, 0.153], ["Ga", 0.8333, 1.0, 0.153], ["Ga", 0.6667, 0.1667, 0.153], ["Ga", 0.8333, 0.5, 0.153], ["Ga", 0.0, 0.8333, 0.153], ["Ga", 1.0, 0.3333, 0.153], ["N", 0.0, 0.5, 0.1656], ["N", 0.1667, 0.8333, 0.1656], ["N", 0.0, 0.0, 0.1656], ["N", 0.1667, 0.3333, 0.1656], ["N", 0.3333, 0.6667, 0.1656], ["N", 0.3333, 0.1667, 0.1656], ["N", 0.5, 0.5, 0.1656], ["N", 0.6667, 0.8333, 0.1656], ["N", 0.5, 0.0, 0.1656], ["N", 0.6667, 0.3333, 0.1656], ["N", 0.8333, 0.6667, 0.1656], ["N", 0.8333, 0.1667, 0.1656], ["Ga", 0.0, 0.5, 0.204], ["Ga", 0.1667, 0.8333, 0.204], ["Ga", 0.0, 0.0, 0.204], ["Ga", 0.1667, 0.3333, 0.204], ["Ga", 0.3333, 0.6667, 0.204], ["Ga", 0.3333, 0.1667, 0.204], ["Ga", 0.5, 0.5, 0.204], ["Ga", 0.6667, 0.8333, 0.204], ["Ga", 0.5, 0.0, 0.204], ["Ga", 0.6667, 0.3333, 0.204], ["Ga", 0.8333, 0.6667, 0.204], ["Ga", 0.8333, 0.1667, 0.204], ["N", 0.1667, 0.6667, 0.2166], ["N", 0.3333, 1.0, 0.2166], ["N", 0.1667, 0.1667, 0.2166], ["N", 0.3333, 0.5, 0.2166], ["N", 0.5, 0.8333, 0.2166], ["N", 0.5, 0.3333, 0.2166], ["N", 0.6667, 0.6667, 0.2166], ["N", 0.8333, 1.0, 0.2166], ["N", 0.6667, 0.1667, 0.2166], ["N", 0.8333, 0.5, 0.2166], ["N", 0.0, 0.8333, 0.2166], ["N", 1.0, 0.3333, 0.2166], ["H", 0.3333, 1.0, 0.2366], ["H", 0.1667, 0.1667, 0.2366], ["H", 0.3333, 0.5, 0.2366], ["H", 0.5, 0.8333, 0.2366], ["H", 0.6667, 0.6667, 0.2366], ["H", 0.6667, 0.1667, 0.2366], ["H", 0.8333, 0.5, 0.2366], ["H", 0.0, 0.8333, 0.2366], ["H", 1.0, 0.3333, 0.2366], ["O", 0.7545, 0.1622, 0.8491], ["Si", 0.1351, 0.073, 0.8966], ["Si", 0.7995, 0.8132, 0.717], ["O", 0.4961, 0.8952, 0.6897], ["Ba", 0.9679, 0.7363, 0.9174], ["O", 0.8083, 0.0594, 0.8897], ["O", 0.9777, 0.5191, 0.7425], ["O", 0.763, 0.1282, 0.6874], ["O", 0.7404, 0.7432, 0.7442], ["O", 0.1924, 0.8752, 0.5838], ["O", 0.1977, 0.1727, 0.8257], ["O", 0.5506, 0.6403, 0.8358], ["O", 0.7115, 0.5242, 0.9216], ["Ba", 0.1492, 0.4567, 0.7815], ["Ba", 0.8452, 0.3551, 0.9229], ["Si", 0.1961, 0.1692, 0.7932], ["Si", 0.9146, 0.8531, 0.6021], ["O", 0.9705, 0.3575, 0.707], ["Si", 0.0329, 0.5233, 0.7118], ["Si", 0.6445, 0.988, 0.7026], ["O", 0.9399, 0.394, 0.8739], ["Si", 0.5403, 0.7866, 0.8903], ["O", 0.0081, 0.0188, 0.9647], ["O", 0.8478, 0.193, 0.9618], ["O", 0.4853, 0.1972, 0.729], ["O", 0.2595, 0.5197, 0.62], ["O", 0.169, 0.8022, 0.9635], ["Si", 0.6822, 0.0836, 0.8766], ["O", 0.786, 0.9027, 0.8452], ["O", 0.7334, 0.288, 0.7549], ["Ba", 0.2679, 0.887, 0.7029], ["Ba", 0.9662, 0.8245, 0.7738], ["Ba", 0.5518, 0.5385, 0.7713], ["O", 0.9675, 0.9292, 0.7216], ["O", 0.4279, 0.2539, 0.6837], ["O", 0.0088, 0.5248, 0.9658], ["O", 0.2874, 0.1417, 0.963], ["O", 0.6957, 0.794, 0.8907], ["O", 0.7165, 0.8893, 0.7056], ["Si", 0.6679, 0.7932, 0.8237], ["Si", 0.5837, 0.1555, 0.7456], ["Ba", 0.7789, 0.284, 0.6325], ["O", 0.6723, 0.377, 0.9644], ["O", 0.2881, 0.6401, 0.9656], ["O", 0.95, 0.5812, 0.6928], ["Si", 0.3969, 0.2662, 0.7151], ["Si", 0.4084, 0.7729, 0.8048], ["Ba", 0.0561, 0.1117, 0.6414], ["O", 0.1305, 0.1606, 0.9225], ["O", 0.2844, 0.0298, 0.6261], ["O", 0.5409, 0.9782, 0.9651], ["O", 0.6235, 0.0484, 0.7311], ["O", 0.4834, 0.4871, 0.6575], ["O", 0.2419, 0.8828, 0.753], ["O", 0.5192, 0.277, 0.6359], ["O", 0.1959, 0.617, 0.7082], ["Si", 0.9323, 0.2327, 0.6866], ["Si", 0.0864, 0.0581, 0.7036], ["O", 0.6329, 0.1485, 0.8988], ["O", 0.1712, 0.3296, 0.585], ["Si", 0.3048, 0.4172, 0.6038], ["O", 0.4513, 0.4937, 0.5878], ["O", 0.2578, 0.0602, 0.7883], ["O", 0.3274, 0.6664, 0.8302], ["O", 0.1915, 0.9726, 0.9044], ["Si", 0.3929, 0.5882, 0.847], ["O", 0.8075, 0.6626, 0.9646], ["Si", 0.7895, 0.5515, 0.6955], ["Si", 0.3832, 0.1937, 0.6165], ["Si", 0.1521, 0.1547, 0.9541], ["Ba", 0.43, 0.6196, 0.6911], ["O", 0.7486, 0.7801, 0.7998], ["O", 0.2001, 0.7387, 0.6246], ["O", 0.4191, 0.6386, 0.8777], ["O", 0.7987, 0.5408, 0.7746], ["O", 0.5748, 0.8676, 0.8146], ["O", 0.6697, 0.0309, 0.6285], ["Si", 0.9247, 0.302, 0.8491], ["Si", 0.1773, 0.8689, 0.6148], ["O", 0.2197, 0.1979, 0.8759], ["Si", 0.155, 0.6524, 0.9543], ["O", 0.4999, 0.0793, 0.7722], ["O", 0.4241, 0.1935, 0.5859], ["O", 0.436, 0.4198, 0.7232], ["O", 0.2308, 0.1474, 0.7205], ["Si", 0.8112, 0.4598, 0.7505], ["O", 0.8373, 0.1394, 0.5894], ["O", 0.1773, 0.3063, 0.9644], ["O", 0.5302, 0.5149, 0.9619], ["O", 0.0341, 0.0983, 0.7841], ["O", 0.3925, 0.6727, 0.781], ["O", 0.9527, 0.3445, 0.8183], ["O", 0.9739, 0.2827, 0.657], ["O", 0.018, 0.1549, 0.6958], ["Si", 0.7333, 0.9877, 0.6053], ["O", 0.3295, 0.7057, 0.5837], ["O", 0.8286, 0.7091, 0.5863], ["O", 0.4965, 0.7891, 0.9197], ["O", 0.0207, 0.8407, 0.6233], ["O", 0.0542, 0.5294, 0.5901], ["O", 0.0219, 0.2236, 0.8533], ["Ba", 0.3235, 0.5081, 0.9266], ["O", 0.1175, 0.9971, 0.6781], ["Si", 0.3303, 0.9714, 0.7775], ["Si", 0.5268, 0.3745, 0.6625], ["Ba", 0.8056, 0.1028, 0.7953], ["O", 0.9723, 0.9586, 0.8861], ["O", 0.6942, 0.444, 0.6719], ["Ba", 0.7418, 0.9604, 0.9435], ["Si", 0.6755, 0.5161, 0.9519], ["O", 0.82, 0.9087, 0.6172], ["O", 0.1474, 0.6398, 0.9231], ["O", 0.7851, 0.6968, 0.6947], ["O", 0.29, 0.3265, 0.7829], ["O", 0.3009, 0.2834, 0.6204], ["O", 0.6317, 0.8831, 0.5827], ["Ba", 0.4026, 0.9794, 0.9263], ["Si", 0.208, 0.6211, 0.6049], ["O", 0.2905, 0.4225, 0.8472], ["Si", 0.1794, 0.2543, 0.8496], ["Si", 0.8224, 0.9329, 0.8761], ["O", 0.3383, 0.8711, 0.8011], ["O", 0.5578, 0.9165, 0.872], ["O", 0.0157, 0.9908, 0.5848], ["O", 0.7366, 0.4752, 0.7237]]}, "definitions": "The barrier for holes is the channel's valence edge less the insulator's, and that for electrons is the insulator's conduction edge less the channel's. By our own rule, the glass's valence edge passes over one filled level for every 20 anions, which in oxides usually puts it 0.2 to 0.7 eV under the highest, and with nitrogen can put it further. Its conduction edge passes over up to as many empty levels that are spread over fewer than ten atoms.", "run_times": ["r²SCAN and HSE06 on the channel's crystal (4 atoms): 11 s on 16 vCPUs (Intel Xeon).", "melt, quench and vibrations of the glass with PET-MAD, 6 runs (108 atoms): 2,152 to 2,339 s each on 4 vCPUs (AMD EPYC).", "r²SCAN relaxation of the glass in the DFT code, 6 runs (108 atoms): 234 to 599 s each on 16 vCPUs (AMD EPYC).", "levels of the glass in the DFT code, once with HSE06 and twice with dielectric-dependent PBE0, 6 runs (108 atoms): 282 to 669 s each on 16 vCPUs (AMD EPYC, Intel Xeon).", "melt and quench of the insulator on the channel with PET-MAD, 10 runs (293 atoms): 601 to 5,399 s each on 16 vCPUs (AMD EPYC, Intel Xeon).", "r²SCAN relaxation of the stack in the DFT code, 10 runs (383 atoms): 411 to 1,844 s each on 16 vCPUs (AMD EPYC, Intel Xeon)."]}